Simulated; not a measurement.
{"formula": "AgCrSe2", "space_group": "R3m", "property": "electronic permittivity and Born charges", "method": {"name": "HSE06 perturbation theory, with the ions held, on the structure from r²SCAN, in its magnetic order", "program": "dft", "known_error": "In our tests of HSE06 on 15 magnetic insulators, beside four in which it gave no value or didn't finish, the electronic permittivity was typically 6% from the measured one, and no crystal's mean error was much over 10%, except in two compounds of Eu, whose values were 20 and 51% too high."}, "notes": ["The indices and the reflectance, at normal incidence, hold well below the gap and above the vibrations, and the polarisability is by Clausius and Mossotti's relation. A single permittivity is a mean over directions, and the single index and the reflectance follow from the mean electronic permittivity. The principal indices are listed lowest first, and the birefringence is their spread.", "Tensors have x along a and y in the plane of a and b, and a Born tensor is that of the atom at its site's listed position, with a row for each direction of the field. An element's sites are numbered in the structure's order.", "The structure's stability wasn't tested in HSE06.", "The remaining notes are on the crystal's structure and ground state.", "r²SCAN can choose the wrong magnetic order, or give one to a crystal that really has none."], "caution": "Some of these results are doubtful; see the notes after them.", "values": {"electronic_permittivity": 9.62, "refractive_index": 3.1, "principal_refractive_indices": [2.992, 3.154, 3.154], "birefringence": 0.163, "reflectance_below_the_gap": 0.262, "electronic_polarisability_Å3_per_formula_unit": 15.0, "electronic_permittivity_tensor": [[9.95, 0, 0], [0, 9.95, 0], [0, 0, 8.95]], "born_charges_e": [{"site": "Ag", "mean": 1.2, "tensor": [[1.01, 0, 0], [0, 1.01, 0], [0, 0, 1.58]]}, {"site": "Cr", "mean": 2.11, "tensor": [[2.74, 0, 0], [0, 2.74, 0], [0, 0, 0.86]]}, {"site": "Se1", "mean": -2.05, "tensor": [[-2.32, 0, 0], [0, -2.32, 0], [0, 0, -1.51]]}, {"site": "Se2", "mean": -1.27, "tensor": [[-1.44, 0, 0], [0, -1.44, 0], [0, 0, -0.93]]}]}, "structure": {"cell": {"a": 3.73, "c": 21.102}, "sites": [["Ag", "3a", 0, 0, 0], ["Cr", "3a", 0, 0, 0.151], ["Se", "3a", 0, 0, 0.4169], ["Se", "3a", 0, 0, 0.8801]], "relaxed_in": "r²SCAN", "starting_structure": "a measured one from the Crystallography Open Database"}, "ground_state": {"method": "r²SCAN", "program": "dft", "energy_above_hull_meV_per_atom": 0, "magnetic_order": "antiferromagnetic"}, "notes_on_the_results": {"notes": ["Where the gap without exact exchange is narrow or closed, as it is here, HSE06's electronic permittivity can be far off.", "The remaining notes are on the crystal's structure and ground state.", "Learned potentials relaxed some other structures of this formula and put them higher, and DFT didn't calculate them, so one may still be lower.", "Without a U, the gap in r²SCAN of a compound with moments on an open d shell can be several times too narrow."]}, "run_times": {"this_property": ["HSE06 single point (8 atoms, 64 k-points, spin-polarised): 1.8 min on 16 vCPUs (AMD EPYC).", "HSE06 DFPT permittivity and Born charges with their ground state, 2 runs (8 atoms, spin-polarised): 17 min (64 k-points) and 71 min (200 k-points) on 32 vCPUs (AMD EPYC).", "PBEsol+U single point, 13 runs (8 atoms, spin-polarised): from 8 s to 17 s (both of those: 49 k-points, light settings) on 4 vCPUs, summing to 2.7 min.", "PBEsol+U search for the lowest filling of the orbitals, 2 runs (8 atoms, 16 k-points, spin-polarised, light settings): 4 to 5 s each on 4 vCPUs (AMD EPYC).", "PBEsol+U single point with band energies, 2 runs (8 atoms, 256 k-points, spin-polarised): 38 s (bands at 25 k-points) and 72 s (bands at 89 k-points) on 4 vCPUs (AMD EPYC).", "Together these used 48 vCPU-hours."]}}